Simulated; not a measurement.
{"formula": "Ba8Sb", "space_group": "I4/mmm", "property": "electric field gradients and quadrupole couplings", "method": {"name": "r²SCAN", "program": "dft", "known_error": "In our tests on 74 crystals, none a known magnet or with a U, 83 quadrupole couplings lay typically 10% from the measured ones, but small ones can be far off, and in four salts with nearly degenerate d orbitals Fe's Mössbauer splittings were mostly 1.6 to 3 times too large."}, "notes": ["The gradients are for atoms at rest. Vzz is the tensor's principal value of largest size. A coupling is the size of eQVzz/h, for the isotope's tabulated quadrupole moment Q (Stone, IAEA, INDC(NDS)-0833, 2021). A site's number counts its element's sites in the structure's order.", "Spin–orbit coupling is left out, which can move the gradients at and beside Sb. In our tests it moved some heavy elements' by next to nothing, and Bi's in Bi₂Se₃ by over half."], "caution": "Some of these results are doubtful; see the notes after them.", "structure": {"cell": {"a": 14.534, "c": 4.861}, "sites": [["Ba", "8h", 0.3609, 0.3609, 0], ["Ba", "8i", 0.3361, 0, 0], ["Sb", "2a", 0, 0, 0]], "relaxed_in": "r²SCAN", "starting_structure": "a calculated one from the Alexandria database"}, "values": {"sites": {"Ba1": {"Vzz_1e21_V_per_m2": 8.27, "asymmetry": 0.87, "isotope": "137Ba", "quadrupole_coupling_size_MHz": 47.2, "highest_NQR_line_MHz": 26.4}, "Ba2": {"Vzz_1e21_V_per_m2": -3.29, "asymmetry": 0.92, "isotope": "137Ba", "quadrupole_coupling_size_MHz": 18.8, "highest_NQR_line_MHz": 10.6}, "Sb": {"Vzz_1e21_V_per_m2": -15.0, "asymmetry": 0.07, "Vzz_axis": "along c", "isotope": "121Sb", "quadrupole_coupling_size_MHz": 197, "highest_NQR_line_MHz": 59.1}}}, "ground_state": {"method": "r²SCAN", "program": "dft", "energy_above_hull_meV_per_atom": 93, "magnetic_order": "antiferromagnetic"}, "notes_on_the_results": {"notes": ["At Ba1 and Ba2, a coarser mesh of k-points may change the gradient by up to a quarter, or by 0.04 × 10²¹ V/m² where it is small.", "The gradients are those of the magnetic state, whose order, uneven filling of the orbitals or slight distortion can give a site a gradient or an asymmetry that the structure's symmetry forbids. Where it makes a site's atoms differ, the largest is given. Vzz runs from −6.90 to +8.27 at Ba1. An NQR line leaves out the hyperfine field of that order, which would split it.", "Where the asymmetry is near 1, Vzz's sign and axis say little.", "The remaining notes are on the crystal's structure and ground state.", "Only some starts reach its moments, and DFT often gives such a metal moments that the real one lacks, so this one's may not be real.", "In its magnetic order, a distortion strains the crystal by up to 0.7% and shifts atoms by up to 0.04 Å, which is averaged out in the structure that is given."]}, "run_times": {"this_property": ["r²SCAN single point with electric field gradients, 2 runs (18 atoms, spin-polarised): 12 min (96 k-points) and 27 min (180 k-points) on 16 vCPUs (Intel Xeon).", "r²SCAN single point (18 atoms, 96 k-points, spin-polarised): 16 min on 16 vCPUs (Intel Xeon).", "Together these used 15 vCPU-hours."]}}